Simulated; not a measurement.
{"material": "amorphous Ti₃₆Ge₃₁Hf₂₆La₇ oxide", "family": "optical oxide films and glasses", "design": {"base": "Ti", "second": "Hf", "second_percent": 26, "third": "Ge", "third_percent": 31, "fourth": "La", "fourth_percent": 7}, "nominal_atomic_percent": {"Ge": 10.46, "Hf": 8.77, "La": 2.36, "O": 66.27, "Ti": 12.14}, "method": "One cell of this glass, which learned potentials quenched from the melt and DFT then relaxed. One cell's values scatter about the glass's. Springs kept the hot anions from pairing. So fast a quench leaves more disorder than a real glass has, and the composition may really crystallise or unmix. VASP then calculated the cells in r²SCAN+rVV10 at one k-point, without spin. A learned potential proposes how the ions follow a strain or a field, and directions in which it slides are pinned. That can leave one cell's modulus a fifth too high. The moduli are Voigt's averages, an upper bound. Neighbours are counted within 1.32 times the cation's usual distance to its three nearest anions, and their means are over the cations. The mean bond length averages each kind of bond's median. The formation energy is from the elements' crystals and molecules, with no correction. The electrons' responses are plain r²SCAN's. The spectrum is of independent electrons on a finer mesh, with the empty bands raised by HSE06's shift. Tauc's line is fitted where α is 30,000 to 200,000 per cm, and no gap is given where it ends well below the cells' lowest transitions. The index is at 633 nm, from ε∞ in a finite field, with that spectrum's dispersion.", "check_against_measurements": {"summary": "Against measurements on dense films and bulk glasses of oxides and oxynitrides, this method's mean error, and its root-mean-square error in a change, were: density 1% low and 5% (45 cases); Young's modulus 18% low and 21% (29 cases); index 1% high and 3% (34 cases); dielectric constant κ 3% low and 37% (76 cases); Tauc gap 13% low and 23% (31 cases, and 1 with no value). Over amorphous materials of all sorts, they were 1% high and 2% for 50 bond lengths, and 1% high and 13% for 53 coordination numbers. No formation energy or thermal conductivity was compared.", "properties": {"density": {"bar": "met", "least_change_taken_as_resolved": "12%"}, "Young's modulus": {"bar": "missed, with an error in a change of 21% (23% among films), against a bar of 11% and 64% for predicting no change", "least_change_taken_as_resolved": "26%"}, "refractive index": {"bar": "missed, with an error in a change of 4.1% among films, against a bar of 3.5% and 19% for predicting no change", "least_change_taken_as_resolved": "7%"}, "dielectric constant κ": {"bar": "missed, with an error in a change of 37% (45% among films), against a bar of 15% and 90% for predicting no change", "least_change_taken_as_resolved": "57%"}, "Tauc gap": {"bar": "missed, with an error in a change of 23%, against a bar of 9% and 39% for predicting no change", "least_change_taken_as_resolved": "26%"}, "mean bond length": {"bar": "missed, with an error in a change of 2.7% among films, against a bar of 2% and 22% for predicting no change", "least_change_taken_as_resolved": "4%"}, "mean coordination number": {"bar": "missed, with an error in a change of 13% (15% among films), against a bar of 10% and 69% for predicting no change", "least_change_taken_as_resolved": "17%"}}}, "atoms_in_the_cell": {"Ge": 10, "Hf": 9, "La": 2, "O": 65, "Ti": 12}, "density_g_per_cm3": 5.544, "youngs_modulus_gpa": 97.009, "mean_coordination": 5.364, "mean_bond_length_angstrom": 1.98, "formation_energy_ev_per_atom": -2.978, "static_dielectric_constant": 14.322, "refractive_index": 2.034, "tauc_gap_ev": 4.579, "bulk_modulus_gpa": 72.094, "shear_modulus_gpa": 38.021, "electronic_dielectric_constant": 3.99, "hse06_gap_between_levels_at_gamma_ev": 4.492, "failures": [], "structure_from_the_learned_potential": {"cubic_cell_side_angstrom": 10.804, "positions_angstrom": {"Ge": [[9.979, 5.97, 4.881], [6.424, 4.633, 5.93], [2.001, 1.872, 3.522], [3.539, 4.422, 3.107], [8.571, 3.719, 8.161], [3.528, 4.224, 7.673], [7.717, 4.659, 2.907], [5.708, 10.13, 2.023], [9.13, 7.74, 0.771], [9.99, 0.671, 3.34]], "Hf": [[0.087, 8.493, 3.74], [2.38, 4.973, 10.613], [0.858, 8.008, 9.713], [5.597, 7.353, 4.005], [5.911, 9.656, 9.623], [0.499, 2.411, 9.674], [2.621, 6.952, 5.184], [8.035, 1.284, 10.634], [2.848, 0.548, 0.463]], "La": [[4.637, 10.388, 5.328], [7.762, 7.955, 6.739]], "O": [[7.543, 2.962, 2.407], [1.384, 8.63, 5.546], [10.243, 5.561, 6.547], [10.321, 3.379, 8.044], [6.536, 3.812, 4.402], [10.486, 10.332, 4.738], [7.506, 7.747, 0.151], [7.733, 10.532, 9.192], [0.207, 0.406, 7.244], [0.771, 6.383, 4.265], [2.206, 7.011, 0.187], [9.069, 4.782, 4.039], [6.618, 6.31, 5.49], [6.413, 2.393, 10.732], [8.616, 5.147, 1.403], [2.544, 4.923, 1.797], [4.371, 7.115, 2.082], [5.749, 0.587, 3.248], [2.622, 8.422, 8.799], [6.349, 8.85, 5.216], [4.361, 0.151, 9.923], [2.279, 0.567, 4.683], [3.749, 7.176, 6.778], [6.641, 6.049, 2.712], [6.62, 10.572, 0.619], [4.003, 5.713, 4.242], [9.498, 7.86, 2.435], [10.206, 6.63, 10.709], [2.139, 1.159, 9.321], [0.552, 4.164, 10.782], [6.347, 8.597, 2.501], [1.927, 3.737, 8.707], [4.887, 8.1, 10.596], [3.981, 9.914, 1.64], [6.419, 1.48, 5.725], [7.831, 2.134, 8.41], [5.171, 4.602, 7.087], [9.175, 0.676, 1.489], [0.942, 1.416, 0.648], [7.952, 4.194, 6.631], [3.887, 8.353, 4.445], [1.838, 8.132, 2.743], [10.258, 8.716, 8.21], [4.918, 3.611, 2.394], [9.296, 2.903, 10.503], [3.853, 2.465, 7.522], [0.256, 2.064, 3.424], [2.896, 10.569, 6.989], [5.498, 0.031, 7.742], [2.301, 5.002, 6.529], [8.357, 10.404, 6.786], [3.666, 3.317, 10.681], [3.698, 5.534, 8.979], [8.475, 1.096, 4.095], [9.374, 7.619, 5.012], [5.801, 8.178, 8.234], [0.968, 6.19, 8.792], [10.018, 9.077, 10.763], [5.716, 5.35, 0.198], [1.693, 9.674, 0.279], [3.012, 1.515, 2.178], [10.058, 0.659, 9.707], [8.438, 5.071, 9.238], [2.668, 3.341, 4.196], [0.2, 10.205, 2.462]], "Ti": [[5.277, 3.604, 0.598], [10.723, 10.668, 0.677], [3.595, 0.848, 8.258], [3.019, 8.154, 1.446], [9.677, 10.381, 8.166], [4.047, 7.383, 8.499], [0.75, 4.913, 7.61], [6.935, 1.938, 3.851], [1.232, 10.429, 5.937], [5.93, 6.975, 0.933], [9.506, 4.783, 10.764], [7.088, 0.83, 7.265]]}}, "structure_relaxed_by_dft": {"cubic_cell_side_angstrom": 10.816, "positions_angstrom": {"Ge": [[9.988, 5.974, 4.887], [6.422, 4.635, 5.932], [1.996, 1.886, 3.532], [3.564, 4.436, 3.103], [8.583, 3.73, 8.175], [3.519, 4.236, 7.677], [7.705, 4.653, 2.919], [5.71, 10.141, 2.017], [9.162, 7.705, 0.796], [9.986, 0.667, 3.313]], "Hf": [[0.09, 8.51, 3.765], [2.386, 4.987, 10.622], [0.858, 8.007, 9.725], [5.612, 7.363, 4.002], [5.911, 9.7, 9.612], [0.507, 2.41, 9.688], [2.621, 6.968, 5.177], [8.049, 1.289, 10.656], [2.852, 0.559, 0.458]], "La": [[4.636, 10.399, 5.331], [7.768, 8.0, 6.732]], "O": [[7.565, 2.934, 2.426], [1.392, 8.648, 5.556], [10.236, 5.561, 6.561], [10.335, 3.385, 8.065], [6.545, 3.82, 4.394], [10.516, 10.36, 4.748], [7.537, 7.711, 0.176], [7.742, 10.545, 9.204], [0.206, 0.444, 7.258], [0.778, 6.389, 4.287], [2.196, 7.026, 0.199], [9.061, 4.792, 4.055], [6.628, 6.319, 5.499], [6.435, 2.413, 10.733], [8.621, 5.129, 1.416], [2.577, 4.954, 1.789], [4.377, 7.15, 2.087], [5.748, 0.58, 3.256], [2.639, 8.44, 8.836], [6.365, 8.869, 5.207], [4.361, 0.175, 9.924], [2.278, 0.586, 4.708], [3.737, 7.188, 6.79], [6.636, 6.054, 2.7], [6.619, 10.597, 0.609], [4.027, 5.731, 4.245], [9.539, 7.805, 2.46], [10.241, 6.608, 10.725], [2.132, 1.155, 9.322], [0.57, 4.16, 10.794], [6.36, 8.608, 2.495], [1.929, 3.752, 8.718], [4.918, 8.132, 10.604], [3.982, 9.929, 1.619], [6.422, 1.513, 5.731], [7.869, 2.122, 8.435], [5.171, 4.608, 7.099], [9.197, 0.679, 1.49], [0.945, 1.408, 0.641], [7.945, 4.167, 6.638], [3.909, 8.367, 4.46], [1.86, 8.15, 2.792], [10.286, 8.759, 8.223], [4.941, 3.618, 2.377], [9.329, 2.894, 10.52], [3.836, 2.47, 7.517], [0.246, 2.062, 3.412], [2.893, 10.578, 7.006], [5.513, 0.04, 7.738], [2.296, 5.016, 6.527], [8.363, 10.435, 6.792], [3.647, 3.298, 10.695], [3.703, 5.546, 8.991], [8.464, 1.04, 4.092], [9.405, 7.638, 5.04], [5.814, 8.208, 8.233], [0.973, 6.204, 8.791], [10.036, 9.054, 10.793], [5.659, 5.373, 0.193], [1.69, 9.69, 0.287], [3.009, 1.504, 2.188], [10.073, 0.644, 9.735], [8.446, 5.064, 9.277], [2.675, 3.361, 4.194], [0.162, 10.181, 2.454]], "Ti": [[5.268, 3.612, 0.572], [10.75, 10.655, 0.662], [3.59, 0.856, 8.264], [3.011, 8.167, 1.46], [9.691, 10.421, 8.173], [4.058, 7.398, 8.505], [0.744, 4.919, 7.609], [6.944, 1.924, 3.858], [1.225, 10.452, 5.951], [5.93, 6.994, 0.919], [9.534, 4.766, 10.799], [7.096, 0.855, 7.264]]}}, "run_times": ["melt and quench on the learned potential PET-MAD-S 1.6, 6 runs (98 to 104 atoms): 4,741 to 8,327 s each on 4 vCPUs (AMD EPYC).", "r²SCAN+rVV10 relaxation in VASP, 6 runs (98 to 104 atoms): 519 to 2,314 s each on 16 vCPUs (AMD EPYC, Intel Xeon).", "r²SCAN response to a field in VASP, 4 runs (98 to 101 atoms): 1,514 to 3,160 s each on 16 vCPUs (AMD EPYC, Intel Xeon).", "r²SCAN+rVV10 force constants in VASP, 4 runs (98 to 101 atoms): 1,145 to 2,871 s each on 16 vCPUs (AMD EPYC, Intel Xeon).", "r²SCAN+rVV10 elastic constants in VASP, 6 runs (98 to 104 atoms): 1,862 to 3,200 s each on 16 vCPUs (AMD EPYC, Intel Xeon).", "HSE06 levels in VASP, 4 runs (98 to 101 atoms): 229 to 468 s each on 16 vCPUs (AMD EPYC, Intel Xeon).", "r²SCAN optical spectrum in VASP, 4 runs (98 to 101 atoms): 618 to 903 s each on 16 vCPUs (AMD EPYC, Intel Xeon)."]}